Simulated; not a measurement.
{"series": "Core levels after adsorption of SiMe3(NMe2) on bare oxides", "what_changes": "the oxide", "about": "These values are gathered from the members' own records, and the series may have further members that aren't given here. A pair of members is compared in the methods that have both. The methods disagree on it if two put it in opposite orders, each by more than any stated margin, and it's otherwise too close to tell if one is within that margin. Signs are counted likewise. A percentage is null where the mean size is within the margin. Agreement between methods doesn't show that they're right.", "quantities": [{"quantity": "Si 2p3/2 binding energy from the clean face's vacuum level, in eV", "methods_and_checks": ["Plane-wave PAW DFT in VASP 6.6.1, as the difference of total energies with and without a core hole, corrected on a surface for the hole's periodic images. Each functional takes the same structure, which r²SCAN+rVV10 in our DFT code relaxed, mostly from a learned potential's proposal. Each element's binding energies are tied to one measured line, so the functionals' agreement on their size shows little, and it's their changes between members that test them. The runs have a frozen core, and on our test molecules r²SCAN's 2p shifts of Al, Si, P and S were on average 6 to 7% larger than all-electron PySCF's, by up to 0.6 eV, and some metals' were off by as large a share or more. A small shift whose initial- and final-state parts nearly cancel can be off by a larger one. A member with unlike atoms of an element gives the sort that its note names. Unless the quantity names an element, that atom can be of another element from one member to the next, as the one that binds comes first. Outside metals each face has its own zero, its vacuum level, so a change of binding energy between faces includes that of their potentials, and spectra wouldn't show it as it stands. Members can differ in their site and coverage, and their own records have the known errors."], "members": [{"member": "bare MgO(100)", "note": "2p3/2 of Si in SiMe3(NMe2), bonded to N and 3 C; its sort is unchecked against measurements", "r²SCAN": 105.74, "HSE06": 105.75, "PBEsol": 105.69}, {"member": "bare α-Al₂O₃(0001)", "note": "2p3/2 of Si in SiMe3(NMe2), bonded to N and 3 C; its sort is unchecked against measurements", "r²SCAN": 106.2, "HSE06": 106.24, "PBEsol": 106.17}, {"member": "bare anatase TiO₂(101)", "note": "2p3/2 of Si in SiMe3(NMe2), bonded to N and 3 C; its sort is unchecked against measurements", "r²SCAN": 106.14, "HSE06": 106.2, "PBEsol": 106.08}, {"member": "bare Cu₂O(111)", "note": "2p3/2 of Si in SiMe3(NMe2), bonded to N and 3 C; its sort is unchecked against measurements", "r²SCAN": 106.31, "HSE06": 106.36, "PBEsol": 106.26}, {"member": "bare β-Ga₂O₃(010)", "note": "2p3/2 of Si in SiMe3(NMe2), bonded to 3 C and N; its sort is unchecked against measurements", "r²SCAN": 106.92, "HSE06": 106.96, "PBEsol": 106.88}, {"member": "bare monoclinic ZrO₂(-111)", "note": "2p3/2 of Si in SiMe3(NMe2), bonded to N and 3 C; its sort is unchecked against measurements", "r²SCAN": 106.11, "HSE06": 106.15, "PBEsol": 106.08}, {"member": "bare bixbyite In₂O₃(111)", "note": "2p3/2 of Si in SiMe3(NMe2), bonded to N and 3 C; its sort is unchecked against measurements", "r²SCAN": 106.3, "HSE06": 106.33, "PBEsol": 106.24}, {"member": "bare hexagonal La₂O₃(0001)", "note": "2p3/2 of Si in SiMe3(NMe2), bonded to N and 3 C; its own record has a doubt; its sort is unchecked against measurements. Its energy was slow to settle, as La₂O₃'s is without a hole too.", "r²SCAN": 105.57, "HSE06": 105.62, "PBEsol": 105.51}, {"member": "bare monoclinic HfO₂(-111)", "note": "2p3/2 of Si in SiMe3(NMe2), bonded to N and 3 C; its sort is unchecked against measurements", "r²SCAN": 106.24, "HSE06": 106.27, "PBEsol": 106.2}], "agreement": {"margin": 0.1, "all methods": {"on_each_member's_sign": {"agree": 9, "disagree": 0}, "on_each_pair's_order": {"agree": 26, "disagree": 0, "too_close_to_tell": 10}}, "HSE06 against r²SCAN": {"on_each_member's_sign": {"agree": 9, "disagree": 0}, "on_each_pair's_order": {"agree": 27, "disagree": 0, "too_close_to_tell": 9}, "mean_difference": 0.0389, "mean_absolute_difference_as_percent_of_the_mean_size": 0.0, "mean_absolute_difference_in_changes_between_members_as_percent_of_their_mean_size": 4.0}, "PBEsol against r²SCAN": {"on_each_member's_sign": {"agree": 9, "disagree": 0}, "on_each_pair's_order": {"agree": 26, "disagree": 0, "too_close_to_tell": 10}, "mean_difference": -0.0467, "mean_absolute_difference_as_percent_of_the_mean_size": 0.0, "mean_absolute_difference_in_changes_between_members_as_percent_of_their_mean_size": 3.4}}}, {"quantity": "shift from free SiMe3(NMe2)'s Si bonded to N and 3 C, in eV", "methods_and_checks": ["Plane-wave PAW DFT in VASP 6.6.1, as the difference of total energies with and without a core hole, corrected on a surface for the hole's periodic images. Each functional takes the same structure, which r²SCAN+rVV10 in our DFT code relaxed, mostly from a learned potential's proposal. Each element's binding energies are tied to one measured line, so the functionals' agreement on their size shows little, and it's their changes between members that test them. The runs have a frozen core, and on our test molecules r²SCAN's 2p shifts of Al, Si, P and S were on average 6 to 7% larger than all-electron PySCF's, by up to 0.6 eV, and some metals' were off by as large a share or more. A small shift whose initial- and final-state parts nearly cancel can be off by a larger one. A member with unlike atoms of an element gives the sort that its note names. Unless the quantity names an element, that atom can be of another element from one member to the next, as the one that binds comes first. Outside metals each face has its own zero, its vacuum level, so a change of binding energy between faces includes that of their potentials, and spectra wouldn't show it as it stands. Members can differ in their site and coverage, and their own records have the known errors."], "members": [{"member": "bare MgO(100)", "note": "2p3/2 of Si in SiMe3(NMe2), bonded to N and 3 C; counted from free SiMe3(NMe2)'s Si bonded to N and 3 C; its sort is unchecked against measurements", "r²SCAN": -0.11, "HSE06": -0.13, "PBEsol": -0.17}, {"member": "bare α-Al₂O₃(0001)", "note": "2p3/2 of Si in SiMe3(NMe2), bonded to N and 3 C; counted from free SiMe3(NMe2)'s Si bonded to N and 3 C; its sort is unchecked against measurements", "r²SCAN": 0.35, "HSE06": 0.36, "PBEsol": 0.32}, {"member": "bare anatase TiO₂(101)", "note": "2p3/2 of Si in SiMe3(NMe2), bonded to N and 3 C; counted from free SiMe3(NMe2)'s Si bonded to N and 3 C; its sort is unchecked against measurements", "r²SCAN": 0.28, "HSE06": 0.32, "PBEsol": 0.22}, {"member": "bare Cu₂O(111)", "note": "2p3/2 of Si in SiMe3(NMe2), bonded to N and 3 C; counted from free SiMe3(NMe2)'s Si bonded to N and 3 C; its sort is unchecked against measurements", "r²SCAN": 0.45, "HSE06": 0.49, "PBEsol": 0.4}, {"member": "bare β-Ga₂O₃(010)", "note": "2p3/2 of Si in SiMe3(NMe2), bonded to 3 C and N; counted from free SiMe3(NMe2)'s Si bonded to N and 3 C; its sort is unchecked against measurements", "r²SCAN": 1.07, "HSE06": 1.08, "PBEsol": 1.02}, {"member": "bare monoclinic ZrO₂(-111)", "note": "2p3/2 of Si in SiMe3(NMe2), bonded to N and 3 C; counted from free SiMe3(NMe2)'s Si bonded to N and 3 C; its sort is unchecked against measurements", "r²SCAN": 0.26, "HSE06": 0.27, "PBEsol": 0.22}, {"member": "bare bixbyite In₂O₃(111)", "note": "2p3/2 of Si in SiMe3(NMe2), bonded to N and 3 C; counted from free SiMe3(NMe2)'s Si bonded to N and 3 C; its sort is unchecked against measurements", "r²SCAN": 0.44, "HSE06": 0.45, "PBEsol": 0.38}, {"member": "bare hexagonal La₂O₃(0001)", "note": "2p3/2 of Si in SiMe3(NMe2), bonded to N and 3 C; counted from free SiMe3(NMe2)'s Si bonded to N and 3 C; its own record has a doubt; its sort is unchecked against measurements. Its energy was slow to settle, as La₂O₃'s is without a hole too.", "r²SCAN": -0.28, "HSE06": -0.26, "PBEsol": -0.35}, {"member": "bare monoclinic HfO₂(-111)", "note": "2p3/2 of Si in SiMe3(NMe2), bonded to N and 3 C; counted from free SiMe3(NMe2)'s Si bonded to N and 3 C; its sort is unchecked against measurements", "r²SCAN": 0.38, "HSE06": 0.39, "PBEsol": 0.34}], "agreement": {"margin": 0.1, "all methods": {"on_each_member's_sign": {"agree": 9, "disagree": 0}, "on_each_pair's_order": {"agree": 26, "disagree": 0, "too_close_to_tell": 10}}, "HSE06 against r²SCAN": {"on_each_member's_sign": {"agree": 9, "disagree": 0}, "on_each_pair's_order": {"agree": 26, "disagree": 0, "too_close_to_tell": 10}, "mean_difference": 0.0144, "mean_absolute_difference_as_percent_of_the_mean_size": 4.7, "mean_absolute_difference_in_changes_between_members_as_percent_of_their_mean_size": 4.6}, "PBEsol against r²SCAN": {"on_each_member's_sign": {"agree": 9, "disagree": 0}, "on_each_pair's_order": {"agree": 26, "disagree": 0, "too_close_to_tell": 10}, "mean_difference": -0.0511, "mean_absolute_difference_as_percent_of_the_mean_size": 12.7, "mean_absolute_difference_in_changes_between_members_as_percent_of_their_mean_size": 3.6}}}, {"quantity": "N 1s binding energy from the clean face's vacuum level, in eV", "methods_and_checks": ["Plane-wave PAW DFT in VASP 6.6.1, as the difference of total energies with and without a core hole, corrected on a surface for the hole's periodic images. Each functional takes the same structure, which r²SCAN+rVV10 in our DFT code relaxed, mostly from a learned potential's proposal. Each element's binding energies are tied to one measured line, so the functionals' agreement on their size shows little, and it's their changes between members that test them. The runs have a frozen core, and on our test molecules r²SCAN's 2p shifts of Al, Si, P and S were on average 6 to 7% larger than all-electron PySCF's, by up to 0.6 eV, and some metals' were off by as large a share or more. A small shift whose initial- and final-state parts nearly cancel can be off by a larger one. A member with unlike atoms of an element gives the sort that its note names. Unless the quantity names an element, that atom can be of another element from one member to the next, as the one that binds comes first. Outside metals each face has its own zero, its vacuum level, so a change of binding energy between faces includes that of their potentials, and spectra wouldn't show it as it stands. Members can differ in their site and coverage, and their own records have the known errors."], "members": [{"member": "bare MgO(100)", "note": "1s of N in SiMe3(NMe2), bonded to 2 C and Si, and to Mg of the surface; its sort is unchecked against measurements", "r²SCAN": 403.74, "HSE06": 403.76, "PBEsol": 403.84}, {"member": "bare α-Al₂O₃(0001)", "note": "1s of N in SiMe3(NMe2), bonded to 2 C and Si, and to Al of the surface; its sort is unchecked against measurements", "r²SCAN": 404.9, "HSE06": 404.97, "PBEsol": 405.02}, {"member": "bare anatase TiO₂(101)", "note": "1s of N in SiMe3(NMe2), bonded to 2 C and Si, and to Ti of the surface; its sort is unchecked against measurements", "r²SCAN": 404.28, "HSE06": 404.4, "PBEsol": 404.38}, {"member": "bare Cu₂O(111)", "note": "1s of N in SiMe3(NMe2), bonded to 2 C and Si, and to Cu of the surface; its sort is unchecked against measurements", "r²SCAN": 404.88, "HSE06": 404.94, "PBEsol": 405.0}, {"member": "bare β-Ga₂O₃(010)", "note": "1s of N in SiMe3(NMe2), bonded to 2 C and Si, and to Ga of the surface; its sort is unchecked against measurements", "r²SCAN": 405.59, "HSE06": 405.67, "PBEsol": 405.7}, {"member": "bare monoclinic ZrO₂(-111)", "note": "1s of N in SiMe3(NMe2), bonded to 2 C and Si, and to Zr of the surface; its sort is unchecked against measurements", "r²SCAN": 404.21, "HSE06": 404.29, "PBEsol": 404.34}, {"member": "bare bixbyite In₂O₃(111)", "note": "1s of N in SiMe3(NMe2), bonded to 2 C and Si, and to In of the surface; its sort is unchecked against measurements", "r²SCAN": 404.66, "HSE06": 404.72, "PBEsol": 404.73}, {"member": "bare hexagonal La₂O₃(0001)", "note": "1s of N in SiMe3(NMe2), bonded to 2 C and Si, and to La of the surface; its own record has a doubt; its sort is unchecked against measurements. Its energy was slow to settle, as La₂O₃'s is without a hole too.", "r²SCAN": 403.55, "HSE06": 403.63, "PBEsol": 403.64}, {"member": "bare monoclinic HfO₂(-111)", "note": "1s of N in SiMe3(NMe2), bonded to 2 C and Si, and to Hf of the surface; its sort is unchecked against measurements", "r²SCAN": 404.38, "HSE06": 404.45, "PBEsol": 404.5}], "agreement": {"margin": 0.1, "all methods": {"on_each_member's_sign": {"agree": 9, "disagree": 0}, "on_each_pair's_order": {"agree": 33, "disagree": 0, "too_close_to_tell": 3}}, "HSE06 against r²SCAN": {"on_each_member's_sign": {"agree": 9, "disagree": 0}, "on_each_pair's_order": {"agree": 33, "disagree": 0, "too_close_to_tell": 3}, "mean_difference": 0.0711, "mean_absolute_difference_as_percent_of_the_mean_size": 0.0, "mean_absolute_difference_in_changes_between_members_as_percent_of_their_mean_size": 3.8}, "PBEsol against r²SCAN": {"on_each_member's_sign": {"agree": 9, "disagree": 0}, "on_each_pair's_order": {"agree": 33, "disagree": 0, "too_close_to_tell": 3}, "mean_difference": 0.107, "mean_absolute_difference_as_percent_of_the_mean_size": 0.0, "mean_absolute_difference_in_changes_between_members_as_percent_of_their_mean_size": 2.9}}}, {"quantity": "shift from free SiMe3(NMe2)'s N bonded to 2 C and Si, in eV", "methods_and_checks": ["Plane-wave PAW DFT in VASP 6.6.1, as the difference of total energies with and without a core hole, corrected on a surface for the hole's periodic images. Each functional takes the same structure, which r²SCAN+rVV10 in our DFT code relaxed, mostly from a learned potential's proposal. Each element's binding energies are tied to one measured line, so the functionals' agreement on their size shows little, and it's their changes between members that test them. The runs have a frozen core, and on our test molecules r²SCAN's 2p shifts of Al, Si, P and S were on average 6 to 7% larger than all-electron PySCF's, by up to 0.6 eV, and some metals' were off by as large a share or more. A small shift whose initial- and final-state parts nearly cancel can be off by a larger one. A member with unlike atoms of an element gives the sort that its note names. Unless the quantity names an element, that atom can be of another element from one member to the next, as the one that binds comes first. Outside metals each face has its own zero, its vacuum level, so a change of binding energy between faces includes that of their potentials, and spectra wouldn't show it as it stands. Members can differ in their site and coverage, and their own records have the known errors."], "members": [{"member": "bare MgO(100)", "note": "1s of N in SiMe3(NMe2), bonded to 2 C and Si, and to Mg of the surface; counted from free SiMe3(NMe2)'s N bonded to 2 C and Si; its sort is unchecked against measurements", "r²SCAN": 0.01, "HSE06": -0.01, "PBEsol": -0.05}, {"member": "bare α-Al₂O₃(0001)", "note": "1s of N in SiMe3(NMe2), bonded to 2 C and Si, and to Al of the surface; counted from free SiMe3(NMe2)'s N bonded to 2 C and Si; its sort is unchecked against measurements", "r²SCAN": 1.17, "HSE06": 1.2, "PBEsol": 1.13}, {"member": "bare anatase TiO₂(101)", "note": "1s of N in SiMe3(NMe2), bonded to 2 C and Si, and to Ti of the surface; counted from free SiMe3(NMe2)'s N bonded to 2 C and Si; its sort is unchecked against measurements", "r²SCAN": 0.55, "HSE06": 0.63, "PBEsol": 0.49}, {"member": "bare Cu₂O(111)", "note": "1s of N in SiMe3(NMe2), bonded to 2 C and Si, and to Cu of the surface; counted from free SiMe3(NMe2)'s N bonded to 2 C and Si; its sort is unchecked against measurements", "r²SCAN": 1.14, "HSE06": 1.18, "PBEsol": 1.12}, {"member": "bare β-Ga₂O₃(010)", "note": "1s of N in SiMe3(NMe2), bonded to 2 C and Si, and to Ga of the surface; counted from free SiMe3(NMe2)'s N bonded to 2 C and Si; its sort is unchecked against measurements", "r²SCAN": 1.86, "HSE06": 1.9, "PBEsol": 1.81}, {"member": "bare monoclinic ZrO₂(-111)", "note": "1s of N in SiMe3(NMe2), bonded to 2 C and Si, and to Zr of the surface; counted from free SiMe3(NMe2)'s N bonded to 2 C and Si; its sort is unchecked against measurements", "r²SCAN": 0.48, "HSE06": 0.52, "PBEsol": 0.45}, {"member": "bare bixbyite In₂O₃(111)", "note": "1s of N in SiMe3(NMe2), bonded to 2 C and Si, and to In of the surface; counted from free SiMe3(NMe2)'s N bonded to 2 C and Si; its sort is unchecked against measurements", "r²SCAN": 0.93, "HSE06": 0.96, "PBEsol": 0.84}, {"member": "bare hexagonal La₂O₃(0001)", "note": "1s of N in SiMe3(NMe2), bonded to 2 C and Si, and to La of the surface; counted from free SiMe3(NMe2)'s N bonded to 2 C and Si; its own record has a doubt; its sort is unchecked against measurements. Its energy was slow to settle, as La₂O₃'s is without a hole too.", "r²SCAN": -0.18, "HSE06": -0.13, "PBEsol": -0.24}, {"member": "bare monoclinic HfO₂(-111)", "note": "1s of N in SiMe3(NMe2), bonded to 2 C and Si, and to Hf of the surface; counted from free SiMe3(NMe2)'s N bonded to 2 C and Si; its sort is unchecked against measurements", "r²SCAN": 0.64, "HSE06": 0.68, "PBEsol": 0.61}], "agreement": {"margin": 0.1, "all methods": {"on_each_member's_sign": {"agree": 8, "disagree": 0, "too_close_to_tell": 1}, "on_each_pair's_order": {"agree": 33, "disagree": 0, "too_close_to_tell": 3}}, "HSE06 against r²SCAN": {"on_each_member's_sign": {"agree": 8, "disagree": 0, "too_close_to_tell": 1}, "on_each_pair's_order": {"agree": 33, "disagree": 0, "too_close_to_tell": 3}, "mean_difference": 0.0367, "mean_absolute_difference_as_percent_of_the_mean_size": 5.3, "mean_absolute_difference_in_changes_between_members_as_percent_of_their_mean_size": 3.6}, "PBEsol against r²SCAN": {"on_each_member's_sign": {"agree": 8, "disagree": 0, "too_close_to_tell": 1}, "on_each_pair's_order": {"agree": 33, "disagree": 0, "too_close_to_tell": 3}, "mean_difference": -0.0489, "mean_absolute_difference_as_percent_of_the_mean_size": 6.3, "mean_absolute_difference_in_changes_between_members_as_percent_of_their_mean_size": 3.4}}}, {"quantity": "C 1s binding energy from the clean face's vacuum level, in eV", "methods_and_checks": ["Plane-wave PAW DFT in VASP 6.6.1, as the difference of total energies with and without a core hole, corrected on a surface for the hole's periodic images. Each functional takes the same structure, which r²SCAN+rVV10 in our DFT code relaxed, mostly from a learned potential's proposal. Each element's binding energies are tied to one measured line, so the functionals' agreement on their size shows little, and it's their changes between members that test them. The runs have a frozen core, and on our test molecules r²SCAN's 2p shifts of Al, Si, P and S were on average 6 to 7% larger than all-electron PySCF's, by up to 0.6 eV, and some metals' were off by as large a share or more. A small shift whose initial- and final-state parts nearly cancel can be off by a larger one. A member with unlike atoms of an element gives the sort that its note names. Unless the quantity names an element, that atom can be of another element from one member to the next, as the one that binds comes first. Outside metals each face has its own zero, its vacuum level, so a change of binding energy between faces includes that of their potentials, and spectra wouldn't show it as it stands. Members can differ in their site and coverage, and their own records have the known errors."], "members": [{"member": "bare MgO(100)", "note": "1s of C in SiMe3(NMe2), bonded to 3 H and N; its sort is unchecked against measurements", "r²SCAN": 290.6, "HSE06": 290.6, "PBEsol": 290.52}, {"member": "bare α-Al₂O₃(0001)", "note": "1s of C in SiMe3(NMe2), bonded to 3 H and N; its sort is unchecked against measurements", "r²SCAN": 291.05, "HSE06": 291.08, "PBEsol": 291.0}, {"member": "bare anatase TiO₂(101)", "note": "1s of C in SiMe3(NMe2), bonded to 3 H and N; its sort is unchecked against measurements", "r²SCAN": 290.57, "HSE06": 290.62, "PBEsol": 290.5}, {"member": "bare Cu₂O(111)", "note": "1s of C in SiMe3(NMe2), bonded to 3 H and N; its sort is unchecked against measurements", "r²SCAN": 290.96, "HSE06": 291.0, "PBEsol": 290.89}, {"member": "bare β-Ga₂O₃(010)", "note": "1s of C in SiMe3(NMe2), bonded to 3 H and N; its sort is unchecked against measurements", "r²SCAN": 291.61, "HSE06": 291.65, "PBEsol": 291.54}, {"member": "bare monoclinic ZrO₂(-111)", "note": "1s of C in SiMe3(NMe2), bonded to 3 H and Si; its sort is unchecked against measurements", "r²SCAN": 289.83, "HSE06": 289.87, "PBEsol": 289.85}, {"member": "bare bixbyite In₂O₃(111)", "note": "1s of C in SiMe3(NMe2), bonded to 3 H and N; its sort is unchecked against measurements", "r²SCAN": 291.44, "HSE06": 291.47, "PBEsol": 291.31}, {"member": "bare hexagonal La₂O₃(0001)", "note": "1s of C in SiMe3(NMe2), bonded to 3 H and Si; its own record has a doubt; its sort is unchecked against measurements. Its energy was slow to settle, as La₂O₃'s is without a hole too.", "r²SCAN": 288.96, "HSE06": 289.02, "PBEsol": 288.95}, {"member": "bare monoclinic HfO₂(-111)", "note": "1s of C in SiMe3(NMe2), bonded to 3 H and N; the mean of 1 at 290.77 and 1 at 291.03 in r²SCAN; its sort is unchecked against measurements", "r²SCAN": 290.9, "HSE06": 290.93, "PBEsol": 290.84}]}, {"quantity": "shift from free SiMe3(NMe2)'s C bonded to 3 H and N, in eV", "methods_and_checks": ["Plane-wave PAW DFT in VASP 6.6.1, as the difference of total energies with and without a core hole, corrected on a surface for the hole's periodic images. Each functional takes the same structure, which r²SCAN+rVV10 in our DFT code relaxed, mostly from a learned potential's proposal. Each element's binding energies are tied to one measured line, so the functionals' agreement on their size shows little, and it's their changes between members that test them. The runs have a frozen core, and on our test molecules r²SCAN's 2p shifts of Al, Si, P and S were on average 6 to 7% larger than all-electron PySCF's, by up to 0.6 eV, and some metals' were off by as large a share or more. A small shift whose initial- and final-state parts nearly cancel can be off by a larger one. A member with unlike atoms of an element gives the sort that its note names. Unless the quantity names an element, that atom can be of another element from one member to the next, as the one that binds comes first. Outside metals each face has its own zero, its vacuum level, so a change of binding energy between faces includes that of their potentials, and spectra wouldn't show it as it stands. Members can differ in their site and coverage, and their own records have the known errors."], "members": [{"member": "bare MgO(100)", "note": "1s of C in SiMe3(NMe2), bonded to 3 H and N; counted from free SiMe3(NMe2)'s C bonded to 3 H and N; its sort is unchecked against measurements", "r²SCAN": -0.56, "HSE06": -0.57, "PBEsol": -0.62}, {"member": "bare α-Al₂O₃(0001)", "note": "1s of C in SiMe3(NMe2), bonded to 3 H and N; counted from free SiMe3(NMe2)'s C bonded to 3 H and N; its sort is unchecked against measurements", "r²SCAN": -0.11, "HSE06": -0.09, "PBEsol": -0.14}, {"member": "bare anatase TiO₂(101)", "note": "1s of C in SiMe3(NMe2), bonded to 3 H and N; counted from free SiMe3(NMe2)'s C bonded to 3 H and N; its sort is unchecked against measurements", "r²SCAN": -0.59, "HSE06": -0.55, "PBEsol": -0.64}, {"member": "bare Cu₂O(111)", "note": "1s of C in SiMe3(NMe2), bonded to 3 H and N; counted from free SiMe3(NMe2)'s C bonded to 3 H and N; its sort is unchecked against measurements", "r²SCAN": -0.2, "HSE06": -0.17, "PBEsol": -0.26}, {"member": "bare β-Ga₂O₃(010)", "note": "1s of C in SiMe3(NMe2), bonded to 3 H and N; counted from free SiMe3(NMe2)'s C bonded to 3 H and N; its sort is unchecked against measurements", "r²SCAN": 0.44, "HSE06": 0.48, "PBEsol": 0.39}, {"member": "bare monoclinic ZrO₂(-111)", "note": "1s of C in SiMe3(NMe2), bonded to 3 H and N; counted from free SiMe3(NMe2)'s C bonded to 3 H and N; its sort is unchecked against measurements", "r²SCAN": -0.48, "HSE06": -0.46, "PBEsol": -0.51}, {"member": "bare bixbyite In₂O₃(111)", "note": "1s of C in SiMe3(NMe2), bonded to 3 H and N; counted from free SiMe3(NMe2)'s C bonded to 3 H and N; its sort is unchecked against measurements", "r²SCAN": 0.28, "HSE06": 0.3, "PBEsol": 0.17}, {"member": "bare hexagonal La₂O₃(0001)", "note": "1s of C in SiMe3(NMe2), bonded to 3 H and N; counted from free SiMe3(NMe2)'s C bonded to 3 H and N; its own record has a doubt; its sort is unchecked against measurements. Its energy was slow to settle, as La₂O₃'s is without a hole too.", "r²SCAN": -0.69, "HSE06": -0.66, "PBEsol": -0.77}, {"member": "bare monoclinic HfO₂(-111)", "note": "1s of C in SiMe3(NMe2), bonded to 3 H and N; the mean of 1 at -0.40 and 1 at -0.13 in r²SCAN; counted from free SiMe3(NMe2)'s C bonded to 3 H and N; its sort is unchecked against measurements", "r²SCAN": -0.26, "HSE06": -0.25, "PBEsol": -0.3}], "agreement": {"margin": 0.1, "all methods": {"on_each_member's_sign": {"agree": 8, "disagree": 0, "too_close_to_tell": 1}, "on_each_pair's_order": {"agree": 29, "disagree": 0, "too_close_to_tell": 7}}, "HSE06 against r²SCAN": {"on_each_member's_sign": {"agree": 8, "disagree": 0, "too_close_to_tell": 1}, "on_each_pair's_order": {"agree": 29, "disagree": 0, "too_close_to_tell": 7}, "mean_difference": 0.0222, "mean_absolute_difference_as_percent_of_the_mean_size": 6.1, "mean_absolute_difference_in_changes_between_members_as_percent_of_their_mean_size": 3.9}, "PBEsol against r²SCAN": {"on_each_member's_sign": {"agree": 9, "disagree": 0}, "on_each_pair's_order": {"agree": 31, "disagree": 0, "too_close_to_tell": 5}, "mean_difference": -0.0567, "mean_absolute_difference_as_percent_of_the_mean_size": 14.1, "mean_absolute_difference_in_changes_between_members_as_percent_of_their_mean_size": 6.3}}}, {"quantity": "shift from free SiMe3(NMe2)'s C bonded to 3 H and Si, in eV", "methods_and_checks": ["Plane-wave PAW DFT in VASP 6.6.1, as the difference of total energies with and without a core hole, corrected on a surface for the hole's periodic images. Each functional takes the same structure, which r²SCAN+rVV10 in our DFT code relaxed, mostly from a learned potential's proposal. Each element's binding energies are tied to one measured line, so the functionals' agreement on their size shows little, and it's their changes between members that test them. The runs have a frozen core, and on our test molecules r²SCAN's 2p shifts of Al, Si, P and S were on average 6 to 7% larger than all-electron PySCF's, by up to 0.6 eV, and some metals' were off by as large a share or more. A small shift whose initial- and final-state parts nearly cancel can be off by a larger one. A member with unlike atoms of an element gives the sort that its note names. Unless the quantity names an element, that atom can be of another element from one member to the next, as the one that binds comes first. Outside metals each face has its own zero, its vacuum level, so a change of binding energy between faces includes that of their potentials, and spectra wouldn't show it as it stands. Members can differ in their site and coverage, and their own records have the known errors."], "members": [{"member": "bare MgO(100)", "note": "1s of C in SiMe3(NMe2), bonded to 3 H and Si; counted from free SiMe3(NMe2)'s C bonded to 3 H and Si (the one at 289.62 eV in r²SCAN, 1.88 Å from its heavy neighbour); its sort is unchecked against measurements. Of its like atoms that share a line, only the one with the hole gives the shift. They differ in the gas, so a step to another member can include a change of atom.", "r²SCAN": -0.4, "HSE06": -0.41, "PBEsol": -0.48}, {"member": "bare α-Al₂O₃(0001)", "note": "1s of C in SiMe3(NMe2), bonded to 3 H and Si; counted from free SiMe3(NMe2)'s C bonded to 3 H and Si; its sort is unchecked against measurements", "r²SCAN": -0.25, "HSE06": -0.25, "PBEsol": -0.29}, {"member": "bare anatase TiO₂(101)", "note": "1s of C in SiMe3(NMe2), bonded to 3 H and Si; counted from free SiMe3(NMe2)'s C bonded to 3 H and Si (the one at 289.62 eV in r²SCAN, 1.88 Å from its heavy neighbour); its sort is unchecked against measurements. Of its like atoms that share a line, only the one with the hole gives the shift. They differ in the gas, so a step to another member can include a change of atom.", "r²SCAN": 0.2, "HSE06": 0.24, "PBEsol": 0.14}, {"member": "bare Cu₂O(111)", "note": "1s of C in SiMe3(NMe2), bonded to 3 H and Si; counted from free SiMe3(NMe2)'s C bonded to 3 H and Si; its sort is unchecked against measurements", "r²SCAN": -0.2, "HSE06": -0.15, "PBEsol": -0.28}, {"member": "bare β-Ga₂O₃(010)", "note": "1s of C in SiMe3(NMe2), bonded to 3 H and Si; counted from free SiMe3(NMe2)'s C bonded to 3 H and Si; its sort is unchecked against measurements", "r²SCAN": 0.43, "HSE06": 0.44, "PBEsol": 0.36}, {"member": "bare monoclinic ZrO₂(-111)", "note": "1s of C in SiMe3(NMe2), bonded to 3 H and Si; counted from free SiMe3(NMe2)'s C bonded to 3 H and Si (the one at 289.62 eV in r²SCAN, 1.88 Å from its heavy neighbour); its sort is unchecked against measurements. Of its like atoms that share a line, only the one with the hole gives the shift. They differ in the gas, so a step to another member can include a change of atom.", "r²SCAN": 0.21, "HSE06": 0.22, "PBEsol": 0.17}, {"member": "bare bixbyite In₂O₃(111)", "note": "1s of C in SiMe3(NMe2), bonded to 3 H and Si; the mean of 1 at -0.53 and 2 at 0.20 in r²SCAN; counted from free SiMe3(NMe2)'s C bonded to 3 H and Si; its sort is unchecked against measurements", "r²SCAN": -0.04, "HSE06": -0.04, "PBEsol": -0.09}, {"member": "bare hexagonal La₂O₃(0001)", "note": "1s of C in SiMe3(NMe2), bonded to 3 H and Si; counted from free SiMe3(NMe2)'s C bonded to 3 H and Si; its own record has a doubt; its sort is unchecked against measurements. Its energy was slow to settle, as La₂O₃'s is without a hole too.", "r²SCAN": -0.71, "HSE06": -0.68, "PBEsol": -0.79}, {"member": "bare monoclinic HfO₂(-111)", "note": "1s of C in SiMe3(NMe2), bonded to 3 H and Si; counted from free SiMe3(NMe2)'s C bonded to 3 H and Si (the one at 289.62 eV in r²SCAN, 1.88 Å from its heavy neighbour); its sort is unchecked against measurements. Of its like atoms that share a line, only the one with the hole gives the shift. They differ in the gas, so a step to another member can include a change of atom.", "r²SCAN": 0.3, "HSE06": 0.3, "PBEsol": 0.26}], "agreement": {"margin": 0.1, "all methods": {"on_each_member's_sign": {"agree": 8, "disagree": 0, "too_close_to_tell": 1}, "on_each_pair's_order": {"agree": 31, "disagree": 0, "too_close_to_tell": 5}}, "HSE06 against r²SCAN": {"on_each_member's_sign": {"agree": 8, "disagree": 0, "too_close_to_tell": 1}, "on_each_pair's_order": {"agree": 32, "disagree": 0, "too_close_to_tell": 4}, "mean_difference": 0.0144, "mean_absolute_difference_as_percent_of_the_mean_size": 5.5, "mean_absolute_difference_in_changes_between_members_as_percent_of_their_mean_size": 5.4}, "PBEsol against r²SCAN": {"on_each_member's_sign": {"agree": 8, "disagree": 0, "too_close_to_tell": 1}, "on_each_pair's_order": {"agree": 31, "disagree": 0, "too_close_to_tell": 5}, "mean_absolute_difference_as_percent_of_the_mean_size": 19.7, "mean_absolute_difference_in_changes_between_members_as_percent_of_their_mean_size": 4.8}}}, {"quantity": "shift from the substrate's own line, of a surface atom that the species has changed, in eV", "methods_and_checks": ["Plane-wave PAW DFT in VASP 6.6.1, as the difference of total energies with and without a core hole, corrected on a surface for the hole's periodic images. Each functional takes the same structure, which r²SCAN+rVV10 in our DFT code relaxed, mostly from a learned potential's proposal. Each element's binding energies are tied to one measured line, so the functionals' agreement on their size shows little, and it's their changes between members that test them. The runs have a frozen core, and on our test molecules r²SCAN's 2p shifts of Al, Si, P and S were on average 6 to 7% larger than all-electron PySCF's, by up to 0.6 eV, and some metals' were off by as large a share or more. A small shift whose initial- and final-state parts nearly cancel can be off by a larger one. A member with unlike atoms of an element gives the sort that its note names. Unless the quantity names an element, that atom can be of another element from one member to the next, as the one that binds comes first. Outside metals each face has its own zero, its vacuum level, so a change of binding energy between faces includes that of their potentials, and spectra wouldn't show it as it stands. Members can differ in their site and coverage, and their own records have the known errors."], "members": [{"member": "bare MgO(100)", "note": "2p3/2 of surface Mg bonded to 5 O, and to N of the species; its sort is unchecked against measurements", "r²SCAN": 0.51, "HSE06": 0.56, "PBEsol": 0.49}, {"member": "bare α-Al₂O₃(0001)", "note": "2p3/2 of surface Al bonded to 3 O, and to N of the species; its sort is unchecked against measurements", "r²SCAN": -0.55, "HSE06": -0.5, "PBEsol": -0.44}, {"member": "bare anatase TiO₂(101)", "note": "2p3/2 of surface Ti bonded to 5 O, and to N of the species; its own record has a doubt; its sort is unchecked against measurements. Its energy was slow to settle, probably as electrons drifted into a level that the hole pulls down, so every functional's value may include some or all of that transfer.", "HSE06": -0.09, "PBEsol": -0.05}, {"member": "bare Cu₂O(111)", "note": "2p3/2 of surface Cu bonded to O, and to N of the species; its sort is unchecked against measurements", "r²SCAN": 0.34, "HSE06": 0.35, "PBEsol": 0.3}, {"member": "bare β-Ga₂O₃(010)", "note": "2p3/2 of surface Ga bonded to 3 O, and to N of the species; its sort is unchecked against measurements", "r²SCAN": -0.17, "HSE06": -0.19, "PBEsol": -0.13}, {"member": "bare monoclinic ZrO₂(-111)", "note": "3d5/2 of surface Zr bonded to 6 O, and to N of the species; its sort is unchecked against measurements", "r²SCAN": -0.11, "HSE06": -0.11, "PBEsol": -0.12}, {"member": "bare bixbyite In₂O₃(111)", "note": "3d5/2 of surface In bonded to 5 O, and to N of the species; its sort is unchecked against measurements", "r²SCAN": 0.14, "HSE06": 0.14, "PBEsol": 0.11}, {"member": "bare monoclinic HfO₂(-111)", "note": "4f7/2 of surface Hf bonded to 6 O, and to N of the species; its sort is unchecked against measurements", "r²SCAN": -0.12, "HSE06": -0.1, "PBEsol": -0.11}]}]}